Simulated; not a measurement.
{"material": "amorphous SiO₂/largely crystalline HfO₂ with an oxide layer of 50% Dy and 50% In, at 3.6×10¹⁴ cations/cm²", "family": "thinner and thicker dipole layers between amorphous silica and largely crystalline hafnia", "design": {"dopant": "Dy", "codopant": "In", "share": 50, "cations": 4}, "added_cations_1e14_per_cm2": {"Dy": 1.81, "In": 1.81}, "method": "Learned potentials made this structure. NEP89 quenched the two films, and PET-MAD relaxed them, and then, with every mass set to 25 u, melted the middle of the stack at 5000 K, held it at 3200 K for 4.5 ps, cooled it to 1400 K in 9 ps and then to 100 K, and relaxed it. r²SCAN in our DFT code at 500 eV (PAW, Γ point, dipole correction) then relaxed it for up to 12 steps, towards 0.12 eV/Å. Atoms tagged 0 stayed where the potentials put them, and those tagged 2 moved as one body. The undoped stacks' and crystalline oxides' values were calculated beforehand in our DFT code, with the same PAW files. A threshold shift is the vacuum step of a blank, which is the same stack with a layer of HfO₂, less this stack's. The learned potential is poor for open 4f shells, so it melted Y in place of Dy, and only the DFT relaxation tells the two apart. There Dy is trivalent, with its 4f electrons held in the core, so their levels are left out of the gap. The blank's layer has as many cations as this one. What HSE06 adds to the blank is taken from a blank with eight. No cell was tested for whether bonds still join the silica to the hafnia.", "check_against_measurements": "At this dose the method failed its check. With La, Al and Y, mean shifts from the blank were 0.165 V off, where predicting no shift gives 0.166, though the three came out in the measured order. From the stack with no layer, which wasn't the check's zero, they were 0.05 V off. The measured values were interpolated or scaled from other doses, and the other elements and quantities are unchecked at this one. Measured with Dy alone, in other stacks: about −0.25 V from a 1 nm cap, of which an unknown share reached the interface (Van Elshocht et al., Journal of Vacuum Science and Technology B 27, 209, 2009). No measured shift was compared for In.", "limits": "There is no silicon channel, gate metal or fixed charge, and the layer was put at the interface by hand. The potentials have no explicit long-range electrostatics. PET-MAD's energies favour large dipoles more than r²SCAN's do, so it probably exaggerates differences between layers. The slab's free faces can set its gap. The melt's height is fixed by an assumed volume for each oxide, which the added thickness mostly repeats.", "note": "This is one small glass. Its step scatters from glass to glass by 0.6 to 1.2 V, depending on the layer, so only the mean of many is a prediction. A state's shares are as our DFT code divides it among the atoms, and another division would give other shares.", "caution": "Some of these results are doubtful; see the notes after them.", "zero_of_the_shifts": "The blank only adds HfO₂ to HfO₂, which should shift nothing, yet its vacuum step lies 0.21 ± 0.05 V from that of the stack with no layer, for an unknown cause. So the zero of these shifts is unsure by about that much, and those from the blank were mostly more negative than the measured ones. This layer's mean shift is negative from the blank and positive from the stack with no layer, so the calculation doesn't show which way it moves a threshold.", "threshold_shift_of_all_cells_V": {"mean": -0.118, "standard_error": 0.064, "cells": 128, "mean_from_the_stack_with_no_layer": 0.095}, "r2SCAN": {"vacuum_step_hafnia_less_silica_eV": -2.152, "slab_gap_eV": 3.748, "highest_filled_state_shares": {"O": 0.95, "Si": 0.03, "Hf": 0.01, "Dy": 0.0, "In": 0.02}, "lowest_empty_state_shares": {"O": 0.4, "Si": 0.0, "Hf": 0.6, "Dy": 0.0, "In": 0.0}, "threshold_shift_V": 0.797, "largest_force_left_eV_per_angstrom": 0.067, "dopants": {"Dy": {"effective_coordination_number": 5.36, "oxygen_bond_angstrom": 2.285, "share_of_its_oxygens_on_Si": 0.56, "share_of_its_oxygens_on_Hf": 0.56}, "In": {"effective_coordination_number": 4.06, "oxygen_bond_angstrom": 2.068, "share_of_its_oxygens_on_Si": 0.75, "share_of_its_oxygens_on_Hf": 0.25}}, "Si_O_Si_bridges": 39, "oxygens_on_one_Si": 18, "O_O_bonds": 0}, "structure_from_the_learned_potentials": {"cell_angstrom": [10.5, 10.5, 28.0], "elements": "O O O O O O Si Si O Si Si O Si Si O O O Si O O O O O Si O Si O O O O O O Si O O Si Si Si O Si O O O O Si O O O Si O O Si Si Si O Si O O O Si O Si O O O Si O O O Si O O O Hf O Hf O O Hf O O O O O Hf Hf O O O O O O Hf O Hf O O O O Hf O O O O O O Hf Hf Hf Hf O O Hf O O O Hf Hf O O O Hf O O O Hf Hf Hf O Hf O O O Hf Hf O O Hf O O O O O Hf O Dy O O Dy O O In In O", "tags": "0100101101011100000011111000011001011101100101010000111000100011111111112112211222121222121121121111222111121211222221222121222221211211121121111111111111", "positions_angstrom": [[6.141, 8.973, 7.48], [6.57, 2.451, 15.623], [9.391, 1.949, 9.24], [10.166, 5.298, 6.434], [1.171, 8.18, 10.204], [6.963, 2.756, 8.593], [8.334, 3.224, 9.384], [0.794, 8.066, 13.871], [1.742, 6.793, 5.662], [4.432, 8.607, 10.617], [8.683, 5.002, 7.04], [8.901, 0.463, 11.441], [6.673, 2.326, 14.003], [10.274, 8.782, 18.308], [5.403, 3.307, 6.635], [3.148, 7.397, 7.839], [1.824, 9.548, 8.163], [3.17, 6.574, 6.434], [3.683, 3.306, 8.613], [4.172, 9.455, 9.23], [5.743, 8.933, 11.414], [7.162, 0.866, 13.477], [10.137, 3.679, 12.222], [3.687, 3.23, 10.209], [4.258, 6.974, 10.428], [0.199, 6.823, 6.185], [8.494, 9.266, 6.756], [4.538, 7.1, 5.706], [6.724, 8.22, 5.185], [4.006, 1.739, 10.847], [9.55, 0.295, 14.303], [7.877, 6.436, 6.819], [0.592, 8.653, 8.75], [2.124, 3.16, 10.806], [10.077, 9.801, 9.234], [9.02, 0.42, 9.799], [1.582, 9.255, 11.382], [9.907, 0.841, 15.807], [7.638, 0.006, 8.994], [8.601, 4.147, 12.315], [10.132, 2.411, 15.86], [3.407, 5.007, 6.686], [8.854, 4.558, 8.614], [3.192, 4.694, 13.203], [5.357, 8.448, 6.123], [5.694, 6.697, 13.592], [4.016, 9.436, 6.465], [3.384, 3.384, 15.331], [8.147, 7.855, 5.974], [7.968, 3.675, 6.355], [6.979, 1.038, 6.647], [7.304, 10.127, 7.468], [2.504, 1.71, 11.544], [5.311, 5.743, 10.103], [8.253, 8.914, 12.914], [4.506, 4.257, 7.602], [0.11, 7.644, 7.586], [5.345, 5.358, 8.515], [1.108, 8.318, 17.509], [3.329, 9.028, 7.914], [9.567, 7.525, 5.206], [6.842, 2.643, 6.983], [7.968, 3.656, 10.892], [0.557, 9.056, 12.594], [3.147, 8.821, 11.726], [8.48, 10.48, 13.007], [4.604, 4.422, 10.79], [10.346, 7.584, 19.409], [1.361, 6.675, 13.169], [3.684, 3.219, 13.772], [1.666, 0.383, 11.166], [10.024, 7.74, 14.781], [10.324, 3.494, 22.813], [5.103, 1.014, 18.614], [8.784, 8.402, 17.777], [10.323, 10.185, 21.288], [5.073, 9.067, 21.0], [1.638, 5.372, 17.118], [5.003, 6.445, 18.733], [5.072, 6.345, 20.801], [5.074, 3.815, 20.991], [6.821, 3.496, 22.811], [6.671, 2.412, 18.813], [8.573, 9.07, 20.995], [6.559, 3.712, 17.13], [6.823, 4.934, 21.281], [10.325, 6.301, 22.753], [10.321, 1.052, 22.765], [10.286, 2.334, 18.89], [1.572, 9.065, 20.996], [10.327, 5.104, 19.149], [4.601, 2.709, 17.709], [1.572, 7.593, 22.385], [3.185, 0.256, 18.969], [3.255, 4.096, 17.137], [8.574, 3.82, 20.999], [6.916, 10.399, 19.062], [7.743, 3.402, 13.472], [0.735, 0.271, 16.68], [5.949, 6.792, 15.565], [5.08, 1.094, 20.804], [8.573, 6.347, 20.798], [3.32, 8.741, 22.815], [4.039, 7.345, 15.586], [3.325, 5.141, 19.144], [2.114, 8.656, 14.612], [7.06, 9.416, 17.064], [1.573, 2.346, 22.39], [8.692, 6.386, 18.688], [5.072, 7.594, 22.388], [2.611, 2.106, 13.135], [5.155, 10.22, 17.036], [10.325, 4.932, 21.282], [3.323, 6.298, 22.757], [1.577, 6.342, 20.799], [10.321, 8.742, 22.812], [3.323, 10.179, 21.287], [9.084, 6.011, 14.925], [6.822, 6.302, 22.756], [6.823, 8.743, 22.814], [8.574, 1.1, 20.804], [1.34, 1.14, 18.508], [1.575, 3.813, 20.995], [5.043, 5.263, 17.044], [3.324, 3.492, 22.812], [3.324, 4.931, 21.282], [8.572, 7.597, 22.383], [5.074, 2.348, 22.386], [3.325, 1.05, 22.756], [8.462, 1.584, 18.69], [1.569, 1.093, 20.807], [7.269, 5.275, 15.736], [6.263, 7.639, 17.753], [6.823, 10.185, 21.289], [10.438, 3.941, 17.14], [10.308, 10.218, 19.099], [3.396, 7.644, 18.447], [8.573, 2.347, 22.39], [6.882, 5.354, 19.085], [1.803, 2.829, 17.619], [6.827, 1.052, 22.764], [8.484, 3.442, 17.61], [0.036, 4.74, 14.996], [1.619, 6.573, 18.702], [7.094, 8.378, 15.414], [3.053, 8.969, 16.594], [8.562, 5.723, 12.882], [8.584, 0.48, 16.865], [3.543, 7.087, 13.413], [5.181, 2.729, 13.447], [9.434, 5.856, 16.962], [1.106, 4.588, 13.174], [7.075, 7.48, 12.159], [6.738, 6.147, 10.65]]}, "structure_after_r2SCAN": {"cell_angstrom": [10.5, 10.5, 28.0], "elements": "O O O O O O Si Si O Si Si O Si Si O O O Si O O O O O Si O Si O O O O O O Si O O Si Si Si O Si O O O O Si O O O Si O O Si Si Si O Si O O O Si O Si O O O Si O O O Si O O O Hf O Hf O O Hf O O O O O Hf Hf O O O O O O Hf O Hf O O O O Hf O O O O O O Hf Hf Hf Hf O O Hf O O O Hf Hf O O O Hf O O O Hf Hf Hf O Hf O O O Hf Hf O O Hf O O O O O Hf O Dy O O Dy O O In In O", "tags": "0100101101011100000011111000011001011101100101010000111000100011111111112112211222121222121121121111222111121211222221222121222221211211121121111111111111", "positions_angstrom": [[6.141, 8.973, 7.48], [6.665, 2.034, 15.499], [9.391, 1.949, 9.24], [10.166, 5.298, 6.434], [1.194, 8.11, 10.159], [6.963, 2.756, 8.593], [8.333, 3.211, 9.366], [0.937, 7.745, 13.721], [1.742, 6.793, 5.662], [4.501, 8.55, 10.588], [8.683, 5.002, 7.04], [8.953, 0.392, 11.398], [6.807, 1.983, 13.885], [10.412, 8.222, 18.094], [5.403, 3.307, 6.635], [3.148, 7.397, 7.839], [1.824, 9.548, 8.163], [3.17, 6.574, 6.434], [3.683, 3.306, 8.613], [4.172, 9.455, 9.23], [5.831, 8.814, 11.377], [7.196, 0.485, 13.393], [10.213, 3.481, 11.971], [3.776, 3.162, 10.193], [4.318, 6.893, 10.462], [0.199, 6.823, 6.185], [8.494, 9.266, 6.756], [4.538, 7.1, 5.706], [6.724, 8.22, 5.185], [4.1, 1.621, 10.683], [9.647, -0.045, 14.121], [7.877, 6.436, 6.819], [0.592, 8.653, 8.75], [2.236, 3.056, 10.869], [10.077, 9.801, 9.234], [9.029, 0.415, 9.769], [1.668, 9.138, 11.342], [10.043, 0.386, 15.626], [7.638, 0.006, 8.994], [8.684, 3.872, 12.258], [10.285, 1.952, 15.678], [3.407, 5.007, 6.686], [8.854, 4.558, 8.614], [3.311, 4.393, 13.209], [5.357, 8.448, 6.123], [5.795, 6.284, 13.397], [4.016, 9.436, 6.465], [3.628, 2.868, 15.222], [8.147, 7.855, 5.974], [7.968, 3.675, 6.355], [6.979, 1.038, 6.647], [7.304, 10.127, 7.468], [2.635, 1.524, 11.437], [5.375, 5.674, 10.095], [8.441, 8.653, 12.683], [4.506, 4.257, 7.602], [0.11, 7.644, 7.586], [5.345, 5.358, 8.515], [1.257, 7.79, 17.315], [3.329, 9.028, 7.914], [9.567, 7.525, 5.206], [6.842, 2.643, 6.983], [7.906, 3.542, 10.876], [0.7, 8.887, 12.582], [3.227, 8.73, 11.69], [8.561, 10.221, 12.867], [4.694, 4.342, 10.791], [10.472, 7.03, 19.207], [1.469, 6.404, 12.9], [3.865, 2.903, 13.659], [1.731, 0.253, 11.059], [10.198, 7.392, 14.655], [10.455, 2.871, 22.577], [5.263, 0.46, 18.391], [8.92, 7.861, 17.576], [10.453, 9.562, 21.052], [5.203, 8.443, 20.764], [1.798, 4.847, 16.904], [5.122, 5.941, 18.511], [5.203, 5.721, 20.565], [5.204, 3.192, 20.755], [6.951, 2.872, 22.574], [6.831, 1.845, 18.654], [8.703, 8.447, 20.759], [6.716, 3.249, 17.036], [6.953, 4.31, 21.045], [10.456, 5.678, 22.517], [10.451, 0.428, 22.528], [10.438, 1.766, 18.729], [1.702, 8.442, 20.76], [10.464, 4.546, 18.938], [4.746, 2.21, 17.628], [1.702, 6.969, 22.148], [3.331, -0.33, 18.683], [3.399, 3.549, 17.006], [8.704, 3.196, 20.763], [7.061, 9.814, 18.826], [7.984, 2.972, 13.411], [0.86, -0.226, 16.465], [6.07, 6.25, 15.354], [5.211, 0.47, 20.568], [8.703, 5.724, 20.562], [3.45, 8.118, 22.579], [4.216, 6.95, 15.43], [3.455, 4.602, 18.936], [2.287, 8.235, 14.477], [7.224, 8.878, 16.825], [1.703, 1.722, 22.153], [8.809, 5.851, 18.48], [5.202, 6.971, 22.151], [2.821, 1.77, 13.032], [5.343, 9.711, 16.778], [10.455, 4.308, 21.045], [3.454, 5.675, 22.521], [1.708, 5.719, 20.563], [10.451, 8.119, 22.576], [3.453, 9.556, 21.05], [9.226, 5.674, 14.819], [6.952, 5.678, 22.52], [6.954, 8.12, 22.577], [8.704, 0.476, 20.568], [1.475, 0.592, 18.293], [1.705, 3.189, 20.759], [5.148, 4.779, 16.833], [3.454, 2.869, 22.576], [3.454, 4.308, 21.046], [8.702, 6.974, 22.147], [5.205, 1.724, 22.15], [3.456, 0.427, 22.52], [8.62, 1.039, 18.491], [1.699, 0.469, 20.57], [7.442, 4.803, 15.667], [6.411, 7.136, 17.582], [6.953, 9.562, 21.052], [10.59, 3.448, 16.935], [10.44, 9.653, 18.878], [3.523, 7.122, 18.271], [8.704, 1.724, 22.154], [6.995, 4.775, 18.846], [1.927, 2.292, 17.424], [6.958, 0.429, 22.528], [8.648, 2.927, 17.461], [0.149, 4.36, 14.759], [1.747, 6.034, 18.483], [7.37, 7.733, 15.225], [3.219, 8.535, 16.459], [8.599, 5.416, 12.86], [8.723, -0.025, 16.654], [3.659, 6.788, 13.241], [5.382, 2.52, 13.27], [9.652, 5.382, 16.806], [1.231, 4.304, 12.931], [7.148, 7.288, 12.088], [6.84, 6.066, 10.52]]}, "notes_on_the_results": {"known_limit": "Where our DFT code holds a lanthanide's 4f shell in the core, it uses pslibrary's PAW files with an added f projector. That projector was set by agreement with VASP, so a repeat in VASP isn't wholly independent. "}, "run_times": ["melt and quench of 2 cells with the learned potential PET-MAD, 64 runs (154 atoms): 1,740 to 5,097 s each on 4 vCPUs (AMD EPYC, Intel Xeon).", "r²SCAN relaxation in our DFT code, 128 runs (154 atoms): 79 to 1,364 s each on 16 vCPUs (AMD EPYC, Intel Xeon).", "HSE06 single point in our DFT code, 4 runs (154 atoms): 399 to 471 s each on 16 vCPUs (AMD EPYC)."]}